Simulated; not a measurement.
{"formula": "MgSnSb2", "space_group": "I-42d", "property": "point defect", "of": {"defect": "Li on Mg's site"}, "method": {"name": "DD-RSH-CAM supercell at one k-point, with the atoms held where r²SCAN+rVV10 left them after a search in PBEsol, and corrected for its size", "program": "VASP 6.6.1, with our DFT code for the band gap and the permittivities, and pydefect 0.10.1 for the correction", "known_error": "Four deep acceptors' levels were 0.4 to 1.2 eV deeper than measured."}, "notes": ["Charges from +1 to −1 were calculated, in a supercell of 48 atoms whose images lie 12.2 Å apart. There, at one mean-value k-point, away from Γ, VASP relaxed eight defect structures with PBEsol, and then, with r²SCAN+rVV10, the best at each charge that the defect held. A relaxation stops, often at its first step in the second functional, once it is predicted to gain under 4 meV more in the first or 8 meV in the second, and that gain is counted. One that runs out of steps may have up to 50 meV left. The size correction (after Kumagai and Oba) uses a static permittivity of 13.3 to 14.1 by axis.", "Only the nearest neighbours are listed, so longer bonds may be left out.", "A shallow level's depth isn't the hybrid's own, since the model takes its mass and permittivity from the study in r²SCAN.", "The remaining notes are on the crystal's structure and ground state.", "Without spin–orbit coupling, a narrow gap in r²SCAN+rVV10 of a compound of Sb, Te, Hg or Tl can be too wide as well as too narrow.", "With spin–orbit coupling a gap in r²SCAN+rVV10 is usually too narrow, so it needn't be nearer the real one than the gap without."], "caution": "Some of these results are doubtful; see the notes after them.", "values": {"host_band_gap_eV": 1.12, "stable_charges": [0, -1], "transition_levels": [{"charges": "0/-1", "above_valence_band_eV": 0.02, "below_conduction_band_eV": 1.1, "kind": "shallow acceptor"}]}, "structure": {"cell": {"a": 6.538, "c": 12.842}, "sites": [["Mg", "4a", 0, 0, 0], ["Sn", "4b", 0, 0, 0.5], ["Sb", "8d", 0.249, 0.25, 0.125]], "relaxed_in": "r²SCAN+rVV10", "starting_structure": "a calculated one, made by putting other elements into a structure from the Materials Project or the Crystallography Open Database and relaxing it with the learned potential PET-OMat"}, "ground_state": {"method": "r²SCAN+rVV10", "program": "our DFT code", "energy_above_hull_meV_per_atom": 22, "magnetic_order": "none"}, "notes_on_the_results": {"notes": ["VASP then ran DD-RSH-CAM on two of the defect's structures and on the perfect cell, with the atoms held. Those are the states that were stable in r²SCAN or might become so, and the hybrid hasn't tested any other charge. The valence-band top is the perfect cell's highest level, moved by r²SCAN's step from its k-point to the true top, and the gap of 1.1 eV is DD-RSH-CAM's by our DFT code. These values leave out spin–orbit coupling, which narrows the ground state's gap by 0.18 eV. DD-RSH-CAM's share of exact exchange falls from 100% at short range to 8% at long range, which is the inverse of the crystal's electronic permittivity, and is half way between at 0.4 Å.", "As the Fermi level rises through the gap, the defect's charge goes from 0 to −1. (0/−1) is shallow: no deeper state of its hole was found, and a hydrogen-like model with a calculated band mass of 0.28 free-electron masses binds it by roughly 0.02 eV. No positive state was found to be stable in the gap.", "Counting from the valence-band top, the study from r²SCAN+rVV10's energies, in HSE06's gap of 1.0 eV, has (0/−1) shallow, about 0.02 eV from the valence-band top by a hydrogen-like model.", "At a charge of −1, it has 4 Sb at 2.68 Å, where Mg had 4 Sb at 2.81 Å.", "In DD-RSH-CAM some of the charge is in a band at a charge of 0, so that state is left out.", "These further numbers aren't settled. A state at a charge of 0 isn't counted, since some of the charge is in a band. If it is counted, then by DD-RSH-CAM's own states, at 0 and −1, (0/−1) lies 0.13 eV above the valence-band top. The energy of so spread a hole depends on the cell. At its one k-point, the perfect crystal's highest filled level lies 0.21 eV below the valence-band top, and the hole gains up to 0.13 eV by exchange with itself."]}, "run_times": {"this_property": ["Our DFT code, r²SCAN DFPT permittivity and Born charges with their ground state (8 atoms, 75 k-points, further k-points of its own for the field's response): 1.8 min on 4 vCPUs (Intel Xeon 6975P-C).", "Our DFT code, RPA@r²SCAN dielectric matrix at one q-point with its ground state (8 atoms, 4 k-points, 1,145 empty bands, 150 eV screening cutoff): 41 s on 16 vCPUs (Intel Xeon).", "Our DFT code, DD-RSH-CAM single point (8 atoms, 75 k-points): 77 s on 16 vCPUs (Intel Xeon).", "Our DFT code, DD-RSH-CAM's screened stand-in single point with band energies (8 atoms, 75 k-points, bands at 2 k-points): 1.9 min on 16 vCPUs (Intel Xeon).", "Our DFT code, r²SCAN single point, 2 runs (8 atoms): 6 s (32 k-points) and 10 s (147 k-points) on 4 vCPUs.", "Our DFT code, r²SCAN single point with band energies, 3 runs (8 atoms, 75 k-points): from 5 s (bands at 4 k-points) to 23 s (bands at 61 k-points) on 4 vCPUs, summing to 37 s.", "Our DFT code, HSE06 single point with band energies (8 atoms, 75 k-points, bands at 2 k-points): 45 s on 16 vCPUs (AMD EPYC).", "Our DFT code, r²SCAN DFPT Γ-point phonons, permittivity and Born charges with their ground state (8 atoms, 75 k-points, further k-points of its own for the field's response): 1.9 min on 4 vCPUs (AMD EPYC 9R45).", "pydefect, finite-size charge corrections, 8 runs: 2 to 3 s each on 4 vCPUs, summing to 18 s.", "Its runs, timed or not, include those on the perfect crystal, and the semilocal search for the defect's structures."]}}